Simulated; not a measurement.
{"formula": "KYb(BH4)4", "space_group": "C2/c", "property": "electronic permittivity and Born charges", "method": {"name": "HSE06 perturbation theory, with the ions held, on the structure from r²SCAN, in its magnetic order and averaged over that order's domains", "program": "dft", "known_error": "In our tests of HSE06 on 15 magnetic insulators, beside four in which it gave no value or didn't finish, the electronic permittivity was typically 6% from the measured one, and no crystal's mean error was much over 10%, except in two compounds of Eu, whose values were 20 and 51% too high."}, "notes": ["The indices and the reflectance, at normal incidence, hold well below the gap and above the vibrations, and the polarisability is by Clausius and Mossotti's relation. A single permittivity is a mean over directions, and the single index and the reflectance follow from the mean electronic permittivity. The principal indices are listed lowest first, and the birefringence is their spread.", "Tensors have x along a and y in the plane of a and b, and a Born tensor is that of the atom at its site's listed position, with a row for each direction of the field. An element's sites are numbered in the structure's order.", "The structure's stability wasn't tested in HSE06.", "The values leave out spin–orbit coupling.", "The remaining notes are on the crystal's structure and ground state.", "r²SCAN binds trivalent Yb too weakly, by about 0.6 eV for each Yb atom beyond its usual error, and divalent YbCl₂ by 0.4, in our tests against measurement. It also puts Yb's filled 4f levels too high, which narrows the gap of a compound of divalent Yb or closes it.", "Beside the open 4f shell of trivalent Ce, Eu or Yb, the gap in r²SCAN usually opens at the 4f levels, and was 4 to 8 times too narrow in our tests on five oxides.", "With spin–orbit coupling a gap in r²SCAN is usually too narrow, so it needn't be nearer the real one than the gap without.", "r²SCAN can choose the wrong magnetic order, or give one to a crystal that really has none."], "caution": "Some of these results are doubtful; see the notes after them.", "structure": {"cell": {"a": 8.298, "b": 12.412, "c": 9.612, "beta": 90.37}, "sites": [["K", "4a", 0, 0, 0], ["Yb", "4e", 0, 0.3659, 0.25], ["B", "8f", 0.0009, 0.2575, 0.0416], ["B", "8f", 0.237, 0.4817, 0.2508], ["H", "8f", 0.0053, 0.2087, 0.9344], ["H", "8f", 0.0201, 0.3545, 0.4807], ["H", "8f", 0.1084, 0.2283, 0.3805], ["H", "8f", 0.1285, 0.2509, 0.1086], ["H", "8f", 0.1407, 0.4905, 0.8403], ["H", "8f", 0.1468, 0.0391, 0.249], ["H", "8f", 0.1662, 0.4844, 0.1378], ["H", "8f", 0.2278, 0.1137, 0.7278]], "relaxed_in": "r²SCAN", "starting_structure": "a measured one from the Crystallography Open Database"}, "values": {"electronic_permittivity": 2.28, "refractive_index": 1.51, "principal_refractive_indices": [1.509, 1.509, 1.511], "birefringence": 0.002, "reflectance_below_the_gap": 0.041, "electronic_polarisability_Å3_per_formula_unit": 17.7, "electronic_permittivity_tensor": [[2.28, 0, 0], [0, 2.28, 0], [0, 0, 2.28]], "born_charges_e": [{"site": "K", "mean": 1.22, "tensor": [[1.24, -0.01, 0.01], [-0.01, 1.22, -0.13], [0, 0.12, 1.19]]}, {"site": "Yb", "mean": 2.6, "tensor": [[2.59, 0, -0.03], [0, 2.57, 0], [-0.02, 0, 2.63]]}, {"site": "B1", "mean": 0.11, "tensor": [[0.12, -0.01, 0.01], [0.02, 0.08, 0.03], [0.01, 0, 0.12]]}, {"site": "B2", "mean": 0.07, "tensor": [[0.05, 0.05, 0.01], [-0.02, 0.11, -0.01], [0.01, -0.02, 0.03]]}, {"site": "H1", "mean": -0.2, "tensor": [[-0.06, 0.01, 0.01], [0.01, -0.23, -0.21], [0.01, -0.18, -0.31]]}, {"site": "H2", "mean": -0.28, "tensor": [[-0.1, -0.03, 0], [-0.03, -0.48, 0.07], [0, 0.17, -0.27]]}, {"site": "H3", "mean": -0.28, "tensor": [[-0.23, 0.06, 0.09], [0.03, -0.23, 0.1], [0.16, 0.06, -0.37]]}, {"site": "H4", "mean": -0.28, "tensor": [[-0.25, 0.02, -0.09], [-0.02, -0.21, -0.14], [-0.17, -0.12, -0.37]]}, {"site": "H5", "mean": -0.26, "tensor": [[-0.39, 0.07, 0.15], [0.12, -0.17, -0.01], [0.08, 0.05, -0.23]]}, {"site": "H6", "mean": -0.22, "tensor": [[-0.39, 0.22, 0], [0.19, -0.17, 0], [0, 0, -0.09]]}, {"site": "H7", "mean": -0.28, "tensor": [[-0.36, -0.12, -0.14], [-0.14, -0.18, -0.03], [-0.07, 0.03, -0.31]]}, {"site": "H8", "mean": -0.28, "tensor": [[-0.3, -0.17, -0.01], [-0.06, -0.43, 0.04], [-0.01, 0.04, -0.12]]}]}, "ground_state": {"method": "r²SCAN", "program": "dft", "energy_above_hull_meV_per_atom": 31, "magnetic_order": "antiferromagnetic", "kind_of_order_is_decided_in_this_method": false}, "notes_on_the_results": {"notes": ["Where the gap without exact exchange is narrow or closed, as it is here, HSE06's electronic permittivity can be far off.", "The remaining notes are on the crystal's structure and ground state.", "The crystal's relaxation began in space group Cmcm with 44 atoms in the primitive cell, and didn't keep that symmetry.", "The magnetic order is undecided, since the lowest states are too close to rank with confidence.", "The gap depends on the order: in r²SCAN and on the same k-points, another state, with a net moment of 1.0 μB per formula unit, has a gap that is 0.06 eV narrower."]}, "run_times": {"this_property": ["HSE06 single point (44 atoms, 3×3×3 k-mesh, spin-polarised): 23 min on 16 vCPUs (Intel Xeon).", "HSE06 DFPT permittivity and Born charges with their ground state (44 atoms, 3×3×3 k-mesh, spin-polarised): 55 min on 32 vCPUs (Intel Xeon).", "Together these used 35 vCPU-hours."]}}